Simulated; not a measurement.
{"formula": "Sr2TmSbO6", "space_group": "P2_1/c", "property": "refractive index and optical absorption", "method": {"name": "r²SCAN by independent particles, moved to HSE06's gap, without excitons, local fields, phonons or spin–orbit coupling", "program": "our DFT code"}, "notes": ["If p, d or f levels of Sb form a band edge, spin–orbit coupling mixes them, which can brighten a weak or forbidden transition, though not one that parity forbids. The 4f electrons of Tm are held in the core, so every transition from or to them is missing, and the real crystal can absorb light below these onsets.", "The remaining notes are on the crystal's structure and ground state.", "Tm is calculated as trivalent, with its 4f electrons held in the core, so their moment and levels are left out. Its PAW file is pslibrary's, regenerated with an added f projector that was set by agreement with VASP.", "The gap in r²SCAN is usually too narrow, but the 4f levels that are left out, above all Pr's and Tb's, can really lie inside a wide gap, and make the real one narrower still.", "The ground state's values with spin–orbit coupling are our DFT code's without it, plus the changes that VASP finds in r²SCAN, since our DFT code can't add it with our PAW files that hold 4f electrons in the core."], "caution": "The crystal's structure or ground state is in some doubt; see the notes after the results.", "structure": {"cell": {"a": 5.784, "b": 5.813, "c": 10.011, "beta": 125.12}, "sites": [["Sr", "4e", 0.2569, 0.0285, 0.7505], ["Tm", "2a", 0, 0, 0], ["Sb", "2d", 0.5, 0, 0.5], ["O", "4e", 0.1926, 0.016, 0.2626], ["O", "4e", 0.2664, 0.7059, 0.0363], ["O", "4e", 0.3343, 0.2286, 0.0377]], "relaxed_in": "r²SCAN", "starting_structure": "a calculated one from the Open Quantum Materials Database"}, "values": {"refractive_index_at_long_wavelengths": 1.87, "electronic_permittivity": 3.49, "refractive_index_at_589_nm": 1.89, "birefringence_at_long_wavelengths": 0.009, "birefringence_at_589_nm": 0.01, "abbe_number": 50, "onset_of_direct_absorption_at_1_per_μm_eV": 6.09, "onset_above_band_gap_eV": 0.4, "onset_of_direct_absorption_at_10_per_μm_eV": 6.5, "direct_absorption_at_589_nm_per_μm": 0, "efficiency_of_an_ideal_solar_cell_0.5_μm_thick_by_direct_absorption_percent": 0.0}, "ground_state": {"method": "r²SCAN", "program": "our DFT code", "energy_above_hull_meV_per_atom": 0, "magnetic_order_without_4f_moments": "none"}, "notes_on_the_results": {"notes": ["Every transition is moved up by 1.00 eV, which makes the least direct gap 5.76 eV, as in HSE06. The band gap in HSE06 is 5.69 eV, and without phonons nothing is absorbed between the two.", "The transition across r²SCAN's least direct gap, at Γ, is forbidden or nearly so: its Kane energy 2|p|²/m is under 0.01 eV. The first transition at that point whose mean Kane energy is 1 eV or more lies 0.33 eV higher.", "Direct absorption that is under 1 per μm, but can still matter in a thick piece, begins at the least direct gap of 5.76 eV.", "The polarisations' onsets lie close together: their spread, from where one reaches 1 per μm to where all do, is 0.06 eV.", "Up to 13 eV, the mean ε₂, smoothed, has peaks of 2.4 at 7.1 eV and 5.6 at 10.0 eV.", "The onsets share the error of HSE06's gap. In our tests on crystals other than halides to which it gave 4 to 6 eV, HSE06 missed 14 measured band gaps by 0.4 eV on average, nearly always too narrow, and 28 edges of absorption by as much, either way.", "The remaining notes are on the crystal's structure and ground state.", "Learned potentials relaxed some other structures of this formula and put them higher, and DFT didn't calculate them, so one may still be lower."], "on_the_method": {"known_error": "We have no test with 4f electrons held in the core, and in our tests on 54 other crystals with direct gaps over 1.2 eV, it missed the refractive index measured below the gap by 3% on average."}}, "run_times": {"this_property": ["Our DFT code, HSE06 single point with band energies (20 atoms, 24 k-points, bands at 5 k-points): 77 s on 16 vCPUs (AMD EPYC).", "Our DFT code, r²SCAN single point with independent-particle optics, 2 runs (20 atoms, 75 k-points): 20 s (1 k-point for the optics, 68 empty bands) and 5.8 min (90 empty bands) on 4 vCPUs (AMD EPYC).", "Together these used 45 vCPU-minutes."]}}